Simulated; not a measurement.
{"formula": "Rb5PtAs2", "space_group": "P6_3/mmc", "property": "magnetic moments under pressure", "method": {"name": "r²SCAN+rVV10, from cells of slightly less and more volume with the shape and atoms relaxed, at 0 K", "program": "dft", "known_error": "In our tests of r²SCAN on three strongly magnetic metals, the net moment's fall with pressure was within 12% of the measured one in two of them, but three times too small in YFe₂, and in 29 crystals whose d ln m/d ln V was 1 or more, another meta-GGA found no magnetic order in half, and typically differed by a factor of two in the rest."}, "notes": ["The remaining notes are on the crystal's structure and ground state.", "The ground state's two gaps alone don't show whether spin–orbit coupling has inverted the bands.", "r²SCAN+rVV10 can give a metal moments that are too large, or that the real one lacks, and can choose the wrong order."], "caution": "Some of these results are doubtful; see the notes after them.", "structure": {"cell": {"a": 5.867, "c": 19.613}, "sites": [["Rb", "2c", "1/3", "2/3", 0.25], ["Rb", "4e", 0, 0, 0.1576], ["Rb", "4f", "1/3", "2/3", 0.0495], ["Pt", "2d", "1/3", "2/3", 0.75], ["As", "4f", "1/3", "2/3", 0.627]], "relaxed_in": "r²SCAN+rVV10", "starting_structure": "a guess, made by putting other elements into another crystal's structure, and relaxing or resizing it with learned potentials"}, "values": {"log_moment_slope_with_log_volume": 0.3, "hydrostatic_bulk_modulus_GPa": 18.4}, "ground_state": {"method": "r²SCAN+rVV10", "program": "dft", "energy_above_hull_meV_per_atom": 0, "magnetic_order": "antiferromagnetic", "kind_of_order_is_decided_in_this_method": false}, "notes_on_the_results": {"notes": ["With 2% less and more volume (steps of 0.02 in ln V), and the shape and atoms relaxed, in the same magnetic order, the pressure changes by +0.38 and −0.35 GPa, which is a bulk modulus of 18.4 GPa. Each 1% of volume changes a by 0.34% and c by 0.32%.", "The integral of the spin density's size, which is 0.15 μB per atom, changes by −0.60% when squeezed and by +0.60% when stretched, so d ln m/d ln V is 0.30.", "Spin–orbit coupling may invert the bands, and these values, which leave it out, could then be far off.", "The remaining notes are on the crystal's structure and ground state.", "The magnetic order is undecided, since the lowest states are too close to rank with confidence."]}, "run_times": {"this_property": ["r²SCAN+rVV10 relaxation in a fixed cell, 5 runs (16 atoms, 243 k-points, spin-polarised): from 53 s (1 step) to 1.7 min (4 steps) on 16 vCPUs (Intel Xeon), summing to 6.2 min."]}}